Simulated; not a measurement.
{"material": "amorphous Si₃₈B₃₇H₂₅ at 2.259 g/cm³", "family": "covalent amorphous films", "design": {"base": "Si", "second": "H", "second_percent": 25, "third": "B", "third_percent": 37, "fourth": null, "fourth_percent": 0, "packing": 103}, "nominal_atomic_percent": {"B": 37.0, "H": 25.0, "Si": 38.0}, "method": "One cell of this glass, which learned potentials quenched from the melt and DFT then relaxed. One cell's values scatter about the glass's. Springs hindered gas molecules from forming while it was hot, and where there is Si they also hinder any O from bonding to C or H. The density is an input. So fast a quench leaves far more dangling bonds than a real film has, and the composition may really crystallise or unmix. VASP then calculated the cells in r²SCAN+rVV10 at one k-point, without spin. A cell counts as relaxed if no force is over 0.15 eV/Å. A learned potential proposes how the ions follow a strain or a field, and directions in which it slides are pinned. That can leave one cell's modulus a fifth too high. The moduli are Voigt's averages, an upper bound. Neighbours are counted within 0.4 Å of the sum of their covalent radii but not across four-membered rings, and their means are over the atoms other than hydrogen. The mean bond length averages each kind of bond's median, and leaves out bonds to hydrogen. The formation energy is from the elements' crystals and molecules, whose runs had their own cutoff and k-meshes, with no correction. The electrons' responses are plain r²SCAN's. The spectrum is of independent electrons on a finer mesh, with the empty bands raised by HSE06's shift. The index is at 633 nm, from ε∞ in a finite field, with that spectrum's dispersion. A defect's absorption can pull a cell's index below √ε∞.", "check_against_measurements": {"summary": "Against measurements on deposited films, at their measured densities, this method's mean error, and its root-mean-square error in a change, were: Young's modulus 15% high and 31% (9 cases, and 4 with no value); index 31% high and 76% (10 cases, and 7 with no value); dielectric constant κ 4% low and 23% (13 cases, and 1 with no value). Over amorphous materials of all sorts, they were 1% high and 2% for 50 bond lengths, and 1% high and 13% for 53 coordination numbers. The index did no better than predicting no change. No formation energy or thermal conductivity was compared.", "properties": {"Young's modulus": {"bar": "missed, with an error in a change of 31%, against a bar of 22% and 143% for predicting no change", "least_change_taken_as_resolved": "37%"}, "dielectric constant κ": {"bar": "missed, with an error in a change of 23%, against a bar of 15% and 40% for predicting no change", "least_change_taken_as_resolved": "27%"}, "mean bond length": {"bar": "missed, with an error in a change of 2.7% among films, against a bar of 2% and 22% for predicting no change", "least_change_taken_as_resolved": "4%"}, "mean coordination number": {"bar": "missed, with an error in a change of 13% (15% among films), against a bar of 10% and 69% for predicting no change", "least_change_taken_as_resolved": "17%"}}, "failed": {"refractive index": "an error in a change of 76%, against a bar of 3.5% and 18% for predicting no change"}}, "atoms_in_the_cell": {"B": 44, "H": 30, "Si": 45}, "density_g_per_cm3": 2.259, "youngs_modulus_gpa": 125.799, "mean_coordination": 5.034, "mean_bond_length_angstrom": 2.001, "formation_energy_ev_per_atom": 0.155, "pressure_gpa": 6.931, "static_dielectric_constant": 15.802, "refractive_index": 3.696, "bulk_modulus_gpa": 96.637, "shear_modulus_gpa": 49.024, "electronic_dielectric_constant": 12.319, "hse06_gap_between_levels_at_gamma_ev": 1.033, "failures": [], "structure_from_the_learned_potential": {"cubic_cell_side_angstrom": 10.916, "positions_angstrom": {"B": [[5.602, 10.412, 1.579], [0.798, 7.027, 5.249], [10.688, 9.477, 9.98], [8.36, 7.466, 0.186], [6.039, 1.886, 10.792], [2.026, 6.153, 4.375], [10.902, 1.574, 10.846], [7.74, 7.762, 3.033], [1.07, 2.958, 10.728], [4.108, 9.848, 0.906], [5.834, 1.171, 1.451], [1.274, 4.958, 3.338], [0.129, 4.364, 0.208], [6.612, 0.129, 0.055], [7.699, 6.751, 1.614], [9.299, 2.132, 0.321], [4.579, 1.757, 9.797], [6.082, 0.926, 9.379], [10.151, 6.378, 4.802], [0.52, 6.512, 3.608], [10.437, 5.1, 3.611], [8.753, 3.208, 9.918], [0.484, 3.988, 9.454], [9.987, 3.264, 8.732], [10.119, 4.715, 5.276], [5.655, 9.461, 0.164], [0.417, 3.825, 4.392], [6.245, 7.317, 2.287], [1.974, 4.444, 4.844], [9.412, 3.825, 0.455], [9.654, 1.745, 9.577], [5.892, 10.144, 9.55], [3.552, 0.423, 10.713], [4.5, 1.946, 0.596], [4.16, 0.565, 1.593], [10.723, 2.884, 1.047], [9.846, 4.574, 9.903], [9.07, 7.729, 1.779], [1.688, 5.738, 6.01], [0.726, 4.296, 6.048], [0.382, 2.238, 9.281], [4.53, 0.192, 9.108], [4.3, 9.766, 10.107], [10.888, 5.87, 6.301]], "H": [[4.222, 3.178, 0.95], [0.397, 0.564, 0.394], [3.727, 8.705, 9.824], [2.076, 2.362, 1.871], [9.13, 0.846, 9.006], [6.5, 9.465, 8.794], [2.383, 0.541, 10.581], [9.692, 3.402, 7.597], [0.612, 5.29, 0.751], [10.191, 1.074, 2.779], [9.65, 4.904, 2.772], [7.798, 10.899, 0.09], [7.66, 3.391, 9.553], [1.771, 4.651, 2.314], [0.836, 3.506, 6.911], [6.81, 1.257, 8.503], [6.332, 3.145, 7.874], [10.398, 6.149, 7.339], [1.019, 8.169, 5.531], [2.47, 6.066, 6.826], [10.843, 10.504, 9.421], [0.025, 2.757, 2.187], [6.682, 2.855, 10.805], [8.566, 1.543, 1.025], [8.709, 4.372, 1.286], [1.199, 4.66, 8.799], [4.127, 0.127, 7.995], [2.228, 2.933, 0.031], [3.013, 6.764, 4.158], [0.264, 2.695, 4.091]], "Si": [[7.493, 7.76, 7.005], [9.285, 6.435, 9.694], [3.129, 10.729, 5.567], [3.747, 5.143, 8.348], [2.086, 6.714, 9.065], [0.075, 7.511, 1.989], [6.858, 4.306, 7.122], [3.663, 2.748, 8.298], [5.205, 7.944, 6.702], [7.752, 0.085, 6.506], [4.955, 4.832, 4.22], [1.852, 7.152, 0.447], [4.568, 6.348, 2.502], [1.444, 0.308, 4.09], [9.176, 9.586, 5.231], [5.946, 0.622, 5.201], [7.444, 5.984, 8.479], [8.436, 3.797, 5.565], [10.886, 7.835, 8.791], [5.5, 5.874, 9.777], [4.228, 1.868, 6.175], [8.959, 0.775, 3.551], [8.6, 9.626, 2.541], [2.888, 1.592, 2.813], [4.925, 9.415, 4.941], [3.442, 3.157, 4.464], [3.224, 8.305, 1.918], [0.373, 0.876, 6.1], [7.015, 3.834, 3.777], [8.638, 9.564, 8.044], [1.31, 9.321, 2.822], [1.052, 9.349, 0.553], [6.328, 7.615, 0.239], [9.175, 1.643, 5.727], [5.017, 5.61, 6.402], [9.065, 9.299, 0.241], [5.138, 4.752, 0.837], [2.059, 10.147, 7.555], [8.463, 7.412, 4.862], [1.652, 1.516, 7.97], [3.437, 8.424, 8.26], [7.263, 4.869, 1.798], [6.776, 1.622, 3.172], [10.746, 9.483, 6.963], [6.167, 9.168, 3.015]]}}, "structure_relaxed_by_dft": {"cubic_cell_side_angstrom": 10.916, "positions_angstrom": {"B": [[5.507, 10.36, 1.54], [0.839, 7.145, 5.239], [10.167, 9.511, 9.681], [8.302, 7.504, 0.234], [6.052, 1.818, 10.77], [2.092, 6.246, 4.419], [10.885, 1.521, 10.796], [7.636, 7.502, 3.064], [1.073, 2.895, 10.774], [4.029, 9.839, 0.806], [5.806, 1.116, 1.437], [1.341, 5.016, 3.408], [0.152, 4.275, 0.364], [6.55, 0.059, 0.04], [7.663, 6.615, 1.574], [9.285, 2.043, 0.344], [4.61, 1.719, 9.744], [6.113, 0.878, 9.347], [10.197, 6.49, 4.795], [0.596, 6.582, 3.612], [10.504, 5.175, 3.653], [8.728, 3.224, 10.03], [0.477, 4.014, 9.585], [9.96, 3.361, 8.828], [10.137, 4.84, 5.327], [5.589, 9.437, 0.105], [0.459, 3.924, 4.483], [6.157, 7.215, 2.252], [2.02, 4.525, 4.946], [9.408, 3.735, 0.612], [9.62, 1.784, 9.563], [5.9, 10.099, 9.5], [3.534, 0.416, 10.632], [4.494, 1.899, 0.536], [4.104, 0.552, 1.542], [10.741, 2.73, 1.113], [9.845, 4.577, 10.106], [8.972, 7.651, 1.882], [1.715, 5.888, 6.063], [0.743, 4.439, 6.148], [0.366, 2.271, 9.267], [4.548, 0.166, 9.025], [4.267, 9.742, 10.005], [10.915, 6.036, 6.323]], "H": [[4.231, 3.121, 0.902], [0.402, 0.471, 0.261], [3.702, 8.625, 9.829], [2.142, 2.459, 1.887], [9.084, 0.939, 8.929], [6.517, 9.395, 8.77], [2.372, 0.56, 10.46], [9.652, 3.606, 7.712], [0.626, 5.176, 0.963], [10.078, 0.847, 2.707], [9.711, 4.98, 2.81], [7.757, 10.802, 0.11], [7.64, 3.459, 9.656], [1.849, 4.658, 2.397], [0.816, 3.688, 7.049], [6.85, 1.251, 8.488], [6.348, 3.132, 7.776], [10.402, 6.382, 7.35], [1.073, 8.291, 5.478], [2.475, 6.33, 6.853], [10.805, 10.499, 9.434], [0.058, 2.547, 2.25], [6.677, 2.801, 10.833], [8.554, 1.403, 1.016], [8.925, 4.079, 1.694], [1.196, 4.736, 8.965], [4.186, 0.122, 7.895], [2.239, 2.827, 0.046], [3.089, 6.863, 4.222], [0.321, 2.788, 4.177]], "Si": [[7.593, 7.768, 7.081], [9.297, 6.408, 9.839], [3.117, 10.672, 5.523], [3.82, 5.067, 8.273], [2.211, 6.633, 8.993], [0.004, 7.536, 2.022], [6.885, 4.342, 7.109], [3.7, 2.69, 8.236], [5.316, 7.961, 6.713], [7.932, 0.107, 6.549], [4.949, 4.815, 4.177], [1.624, 7.172, 0.297], [4.453, 6.279, 2.439], [1.466, 0.321, 4.035], [9.173, 9.664, 5.02], [6.042, 0.557, 5.296], [7.53, 5.965, 8.502], [8.432, 3.911, 5.522], [0.075, 7.717, 9.038], [5.54, 5.884, 9.718], [4.252, 1.784, 6.146], [8.911, 0.873, 3.623], [8.421, 9.499, 2.727], [2.902, 1.623, 2.817], [4.974, 9.411, 4.953], [3.454, 3.169, 4.527], [3.102, 8.269, 1.725], [0.437, 1.129, 5.983], [7.023, 3.818, 3.724], [8.952, 9.509, 8.005], [1.243, 9.442, 2.579], [0.722, 9.353, 0.256], [6.271, 7.615, 0.268], [9.214, 1.799, 5.752], [5.062, 5.642, 6.35], [8.898, 9.36, 0.409], [5.253, 4.719, 0.773], [2.03, 10.095, 7.516], [8.454, 7.429, 4.885], [1.648, 1.504, 7.955], [3.505, 8.433, 8.225], [7.419, 4.694, 1.68], [6.722, 1.584, 3.186], [10.825, 9.815, 6.636], [6.07, 9.086, 2.952]]}}, "run_times": ["melt and quenches on learned NEPs in LAMMPS, and an anneal on PET-MAD-S 1.6, 6 runs (119 to 123 atoms): 4,794 to 7,134 s each on 4 vCPUs (AMD EPYC, Intel Xeon).", "r²SCAN+rVV10 relaxation in VASP, 6 runs (119 to 123 atoms): 498 to 780 s each on 16 vCPUs (AMD EPYC, Intel Xeon).", "r²SCAN response to a field in VASP, 4 runs (119 to 123 atoms): 856 to 1,362 s each on 16 vCPUs (AMD EPYC).", "r²SCAN+rVV10 force constants in VASP, with no result: 360 s on 16 vCPUs (AMD EPYC).", "r²SCAN+rVV10 elastic constants in VASP, 5 runs (119 to 123 atoms): 629 to 1,129 s each on 16 vCPUs (AMD EPYC).", "HSE06 levels in VASP, 4 runs (119 to 123 atoms): 54 to 97 s each on 16 vCPUs (AMD EPYC, Intel Xeon).", "r²SCAN optical spectrum in VASP, 4 runs (119 to 123 atoms): 196 to 411 s each on 16 vCPUs (AMD EPYC, Intel Xeon).", "r²SCAN+rVV10 force constants in VASP, 3 runs (119 to 123 atoms): 331 to 558 s each on 16 vCPUs (AMD EPYC, Intel Xeon).", "r²SCAN+rVV10 elastic constants in VASP, with no result: 337 s on 16 vCPUs (AMD EPYC)."]}